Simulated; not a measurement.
{"series": "Single impacts of Ar at 25 eV on TiN(111), with a full layer of O in the places of the next N, along the normal", "what_changes": "the aim", "about": "These values are gathered from the members' own records, and the series may have further members that aren't given here. A pair of members is compared in the methods that have both. The methods disagree on it if two put it in opposite orders, each by more than any stated margin, and it's otherwise too close to tell if one is within that margin. Signs are counted likewise. A percentage is null where the mean size is within the margin. Agreement between methods doesn't show that they're right.", "quantities": [{"quantity": "the share of its energy that the projectile takes away, in %", "methods_and_checks": ["Each value is from one trajectory of a neutral atom into a slab at rest, by Born–Oppenheimer dynamics in VASP in the functional that is named. It hasn't been checked against measurements. The periodic cells are small, which can change what leaves and the damage. Such cells were tested against much larger ones with Ar, on a learned potential. Where either cell lost an atom off its top, both lost as many in about 70%. The counts of broken bonds differed by 28% of their mean. Bonds are judged by distance."], "members": [{"member": "a point 0.1 Å from the highest Ti atom", "note": "In r²SCAN: The Ar is reflected, and keeps 2.11 eV (8.4% of its energy). Nothing else leaves within 590 fs. No bond is left broken or new. Its own record lists a doubt.", "r²SCAN": 8.4}, {"member": "point 1 of an evenly scattered sequence", "note": "In r²SCAN: The Ar is reflected, and keeps 2.86 eV (11.4% of its energy). Nothing else leaves within 259 fs. No bond is left broken or new.", "r²SCAN": 11.4}]}, {"quantity": "the projectile's greatest depth beneath the host's highest atom, in Å", "methods_and_checks": ["Each value is from one trajectory of a neutral atom into a slab at rest, by Born–Oppenheimer dynamics in VASP in the functional that is named. It hasn't been checked against measurements."], "members": [{"member": "a point 0.1 Å from the highest Ti atom", "note": "Its own record lists a doubt.", "r²SCAN": -1.38}, {"member": "point 1 of an evenly scattered sequence", "r²SCAN": -1.32}]}, {"quantity": "the greatest kinetic energy of any of the slab's atoms, in eV", "methods_and_checks": ["Each value is from one trajectory of a neutral atom into a slab at rest, by Born–Oppenheimer dynamics in VASP in the functional that is named. It hasn't been checked against measurements."], "members": [{"member": "a point 0.1 Å from the highest Ti atom", "note": "Its own record lists a doubt.", "r²SCAN": 11.95}, {"member": "point 1 of an evenly scattered sequence", "r²SCAN": 9.35}]}, {"quantity": "the potential energy at the step with the greatest force on the projectile, in eV", "methods_and_checks": ["Single points in VASP on structures from one r²SCAN trajectory for each member, counted from the slab at rest and the projectile far away. All the methods share those structures, and what an impact leaves is partly chance, so their agreement doesn't make a jump between members a trend. No such energy has been checked against a measurement."], "members": [{"member": "a point 0.1 Å from the highest Ti atom", "note": "Its own record lists a doubt.", "r²SCAN": 15.59, "r²SCAN+rVV10": 15.37, "PBEsol": 14.58, "RPBE": 16.38}, {"member": "point 1 of an evenly scattered sequence", "r²SCAN": 9.84, "r²SCAN+rVV10": 9.63, "PBEsol": 9.14, "RPBE": 10.33}], "agreement": {"margin": 0.2, "all methods": {"on_each_member's_sign": {"agree": 2, "disagree": 0}, "on_each_pair's_order": {"agree": 1, "disagree": 0}}, "r²SCAN+rVV10 against r²SCAN": {"on_each_member's_sign": {"agree": 2, "disagree": 0}, "on_each_pair's_order": {"agree": 1, "disagree": 0}, "mean_difference": -0.215, "mean_absolute_difference_as_percent_of_the_mean_size": 1.7, "mean_absolute_difference_in_changes_between_members_as_percent_of_their_mean_size": 0.2}, "PBEsol against r²SCAN": {"on_each_member's_sign": {"agree": 2, "disagree": 0}, "on_each_pair's_order": {"agree": 1, "disagree": 0}, "mean_difference": -0.855, "mean_absolute_difference_as_percent_of_the_mean_size": 6.7, "mean_absolute_difference_in_changes_between_members_as_percent_of_their_mean_size": 5.4}, "RPBE against r²SCAN": {"on_each_member's_sign": {"agree": 2, "disagree": 0}, "on_each_pair's_order": {"agree": 1, "disagree": 0}, "mean_difference": 0.64, "mean_absolute_difference_as_percent_of_the_mean_size": 5.0, "mean_absolute_difference_in_changes_between_members_as_percent_of_their_mean_size": 5.2}}}]}